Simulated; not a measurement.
{"material": "amorphous Hf₅₂Zr₃₁Si₁₇ oxide", "family": "optical oxide films and glasses", "design": {"base": "Hf", "second": "Si", "second_percent": 17, "third": "Zr", "third_percent": 31, "fourth": null, "fourth_percent": 0}, "nominal_atomic_percent": {"Hf": 17.33, "O": 66.67, "Si": 5.67, "Zr": 10.33}, "method": "The learned potential PET-MAD-S 1.6 cooled 6 melts of about 100 atoms (starting temperature 4200 to 4500 K) at 92 to 99 K/ps, with its pressure corrected to DFT's, to 45% of their starting temperature, and then to 300 K in a few ps. r²SCAN+rVV10 then relaxed each glass's atoms and volume at 0 K. Springs kept the hot anions from pairing. So fast a quench leaves more disorder than a real glass has, and the composition may really crystallise or unmix. VASP then calculated the cells in r²SCAN+rVV10 at one k-point, without spin. A cell counts as relaxed if no force is over 0.15 eV/Å. A learned potential proposes how the ions follow a strain or a field, and directions in which it slides are pinned. That can leave one cell's modulus a fifth too high. The moduli are Voigt's averages, an upper bound. Neighbours are counted within 1.32 times the cation's usual distance to its three nearest anions, and their means are over the cations. The mean bond length averages each kind of bond's median. The formation energy is from the elements' crystals and molecules, whose runs had their own cutoff and k-meshes, with no correction. The electrons' responses are plain r²SCAN's. The spectrum is of independent electrons on a finer mesh, with the empty bands raised by HSE06's shift. Tauc's line is fitted where α is 30,000 to 200,000 per cm, and no gap is given where it ends well below the cells' lowest transitions. The index is at 633 nm, from ε∞ in a finite field, with that spectrum's dispersion.", "check_against_measurements": {"summary": "Against measurements on dense films and bulk glasses of oxides and oxynitrides, this method's mean error, and its root-mean-square error in a change, were: density 1% low and 5% (45 cases); Young's modulus 18% low and 21% (29 cases); index 1% high and 3% (34 cases); dielectric constant κ 3% low and 37% (76 cases); Tauc gap 13% low and 23% (31 cases, and 1 with no value). Over amorphous materials of all sorts, they were 1% high and 2% for 50 bond lengths, and 1% high and 13% for 53 coordination numbers. No formation energy or thermal conductivity was compared.", "properties": {"density": {"bar": "met", "least_change_taken_as_resolved": "12%"}, "Young's modulus": {"bar": "missed, with an error in a change of 21% (23% among films), against a bar of 11% and 64% for predicting no change", "least_change_taken_as_resolved": "26%"}, "refractive index": {"bar": "missed, with an error in a change of 4.1% among films, against a bar of 3.5% and 19% for predicting no change", "least_change_taken_as_resolved": "7%"}, "dielectric constant κ": {"bar": "missed, with an error in a change of 37% (45% among films), against a bar of 15% and 90% for predicting no change", "least_change_taken_as_resolved": "57%"}, "Tauc gap": {"bar": "missed, with an error in a change of 23%, against a bar of 9% and 39% for predicting no change", "least_change_taken_as_resolved": "26%"}, "mean bond length": {"bar": "missed, with an error in a change of 2.7% among films, against a bar of 2% and 22% for predicting no change", "least_change_taken_as_resolved": "4%"}, "mean coordination number": {"bar": "missed, with an error in a change of 13% (15% among films), against a bar of 10% and 69% for predicting no change", "least_change_taken_as_resolved": "17%"}}}, "known_limit": "In the comparison with measurements, five of nine films with much La or Zr had a calculated κ of 1.6 to 1.8 times the measured one, though two of LaLuO₃ had a third too little. So a rise in κ that comes from adding either may not be real.", "density_g_per_cm3": {"mean": 6.952, "standard_error": 0.041, "cells": 6}, "youngs_modulus_gpa": {"mean": 123.698, "standard_error": 3.218, "cells": 6}, "refractive_index": {"mean": 2.018, "standard_error": 0.01, "cells": 4}, "static_dielectric_constant": {"mean": 17.044, "standard_error": 0.676, "cells": 4}, "tauc_gap_ev": {"mean": 5.458, "standard_error": 0.041, "cells": 4}, "mean_coordination": {"mean": 5.96, "standard_error": 0.025, "cells": 6}, "mean_bond_length_angstrom": {"mean": 2.057, "standard_error": 0.004, "cells": 6}, "formation_energy_ev_per_atom": {"mean": -3.562, "standard_error": 0.006, "cells": 6}, "reuss_lower_bound_on_youngs_modulus_gpa": 101.596, "neighbours": {"Hf": {"O": {"number": 6.298, "median_distance_angstrom": 2.1}}, "O": {"Hf": {"number": 1.638, "median_distance_angstrom": 2.1}, "Si": {"number": 0.342, "median_distance_angstrom": 1.634}, "Zr": {"number": 1.0, "median_distance_angstrom": 2.13}}, "Si": {"O": {"number": 4.029, "median_distance_angstrom": 1.634}}, "Zr": {"O": {"number": 6.452, "median_distance_angstrom": 2.13}}}, "spectrum": {"note": "Near and below the gap it includes the defect states that so fast a quench leaves.", "photon_energy_ev": [4.5, 5.0, 5.5, 6.0, 6.5, 7.0, 7.5, 8.0, 8.5], "epsilon_2": [0.0, 0.002, 0.071, 0.436, 1.423, 2.648, 3.839, 4.564, 4.857]}, "notes_on_the_results": {"remarks": ["HSE06's highest filled and lowest empty levels at Γ, which may be a defect's, lie 5.28, 5.30, 5.18, 5.04 eV apart in the cells. It puts the six levels on each side of the gap 1.16 eV further apart, on average, than r²SCAN does.", "Tauc's line is fitted to the cells' mean r²SCAN spectrum of independent electrons, raised by that much, where α is 30,000 to 200,000 cm⁻¹. α first reaches 10,000 cm⁻¹ at 5.55 eV and 100,000 cm⁻¹ at 6.25 eV.", "The cells' own indices are 2.030, 2.012, 2.035, 1.993, and those cells' mean density is 6.943 g/cm³."]}, "run_times": ["melt and quench on the learned potential PET-MAD-S 1.6 (with VASP's single points, to correct its pressure), 6 runs (99 to 102 atoms): 5,488 to 7,656 s each on 4 vCPUs (Intel Xeon).", "r²SCAN+rVV10 relaxation in VASP, 6 runs (99 to 102 atoms): 289 to 756 s each on 16 vCPUs (AMD EPYC, Intel Xeon).", "r²SCAN response to a field in VASP, 4 runs (99 to 102 atoms): 1,697 to 3,050 s each on 16 vCPUs (AMD EPYC).", "r²SCAN+rVV10 force constants in VASP, 4 runs (99 to 102 atoms): 503 to 1,190 s each on 16 vCPUs (AMD EPYC, Intel Xeon).", "r²SCAN+rVV10 elastic constants in VASP, 6 runs (99 to 102 atoms): 886 to 1,419 s each on 16 vCPUs (AMD EPYC).", "HSE06 levels in VASP, 4 runs (99 to 102 atoms): 254 to 330 s each on 16 vCPUs (AMD EPYC).", "r²SCAN optical spectrum in VASP, 4 runs (99 to 102 atoms): 490 to 1,277 s each on 16 vCPUs (AMD EPYC, Intel Xeon)."]}